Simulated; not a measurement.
{"formula": "Tl3Y2SbS6", "space_group": "C2/m", "property": "relaxed structure and formation energy", "method": {"name": "r²SCAN+rVV10", "program": "our DFT code"}, "notes": ["A learned potential took the relaxation's first steps, and DFT finished it. No distortion of lower symmetry was looked for, except any that an order of spins or orbitals brings, so the crystal may be unstable against one.", "The values with spin–orbit coupling rest on a further run, with no atom moved. All the others leave it out. In our tests on six compounds, our DFT code and VASP differed by 0.01 eV per atom on average in the coupling's effect on the formation energy.", "The hull is built from a list of measured and predicted phases of these elements, in the same method. Most of those were relaxed by a learned potential and then loosely by DFT, which in a few left the potential's cell as it was.", "In our tests the cohesive energies of 22 transition metals missed by 0.4 eV per atom on average, and a compound carries its elements' errors in proportion.", "Without spin–orbit coupling, which lowers free atoms of Tl, Pb, Bi and Po, the cohesive energy is too high.", "A label such as Tl1 counts that element's sites, in the structure's order.", "Our list of phases has no other structure of this formula, so none was compared.", "Without spin–orbit coupling, a narrow gap in r²SCAN+rVV10 of a compound of Sb, Te, Hg or Tl can be too wide as well as too narrow.", "With spin–orbit coupling a gap in r²SCAN+rVV10 is usually too narrow, so it needn't be nearer the real one than the gap without."], "structure": {"cell": {"a": 6.931, "b": 12.012, "c": 7.76, "beta": 107.34}, "sites": [["Tl", "2a", 0, 0, 0], ["Tl", "4g", 0, 0.3324, 0], ["Y", "4h", 0, 0.1666, 0.5], ["Sb", "2d", 0, 0.5, 0.5], ["S", "4i", 0.2334, 0, 0.7018], ["S", "8j", 0.2338, 0.333, 0.7004]], "relaxed_in": "r²SCAN+rVV10", "before_relaxation": {"source": "a calculated one from the Alexandria database", "space_group": "C2/m", "cell": {"a": 7.011, "b": 12.145, "c": 7.83, "beta": 107.36}, "sites": [["Tl", "2a", 0, 0, 0], ["Tl", "4g", 0, 0.3326, 0], ["Y", "4h", 0, 0.1667, 0.5], ["Sb", "2d", 0, 0.5, 0.5], ["S", "4i", 0.2323, 0, 0.6995], ["S", "8j", 0.2332, 0.3329, 0.6985]]}}, "values": {"formation_energy_eV_per_atom": -1.286, "energy_above_hull_meV_per_atom": 11, "cohesive_energy_eV_per_atom": 4.37, "band_gap_eV": 1.13, "gap_is_direct": false, "least_direct_gap_eV": 1.47, "density_g_per_cm3": 5.95, "volume_Å3_per_atom": 25.7, "magnetic_order": "none", "formation_energy_with_spin_orbit_eV_per_atom": -1.245, "band_gap_with_spin_orbit_eV": 0.99, "least_direct_gap_with_spin_orbit_eV": 1.34, "dimensions_of_bonding": 3, "is_polar": false, "nearest_neighbours_Å": {"Y–S": 2.74, "Sb–S": 2.75, "Tl–S": 3.19}, "neighbours": {"Tl1": "6 S (2 at 3.19 and 4 at 3.21 Å) [TlS₆ octahedron, angles 77 to 103°]", "Tl2": "6 S (2 at 3.19 and 4 at 3.21 Å) [TlS₆ octahedron, angles 77 to 103°]", "Y": "6 S (2 at 2.74 and 4 at 2.75 Å) [YS₆ octahedron, angles 86 to 93°]", "Sb": "6 S at 2.75 Å [SbS₆ octahedron, angles 86 to 94°]", "S1": "2 Y at 2.75 Å, 1 Sb at 2.75 Å and 3 Tl (1 at 3.19 and 2 at 3.21 Å)", "S2": "2 Y at 2.74 and 2.75 Å, 1 Sb at 2.75 Å and 3 Tl (1 at 3.19 and 2 at 3.21 Å)"}, "shortest_distances_of_other_pairs_Å": {"Tl–Tl": 3.99}, "lowest_mixture_of_other_formulas": [{"formula": "TlYS2", "space_group": "R-3m", "share_of_atoms": 0.667, "formation_energy_eV_per_atom": -1.736, "structure_is_from": "the Materials Project"}, {"formula": "TlSbS2", "space_group": "P-1", "share_of_atoms": 0.333, "formation_energy_eV_per_atom": -0.419}], "energy_above_that_mixture_meV_per_atom": 11}, "notes_on_the_results": {"notes": ["Through its 6 S, each Tl shares edges with 6 Tl, 4 Y and 2 Sb, and corners with 4 Y and 2 Sb. Through its 6 S, Y shares edges with 6 Tl, 3 Y and 3 Sb, and corners with 6 Tl. Through its 6 S, Sb shares edges with 6 Tl and 6 Y, and corners with 6 Tl.", "The formation energy is relative to hcp Tl, hcp Y (ferromagnetic in r²SCAN+rVV10, unlike the real metal; the moments lower that metal by about 40 meV per Y atom), rhombohedral Sb and orthorhombic S₈.", "No moments survive from a start with parallel spins.", "The band gap is indirect, from the zone-boundary point k = (0, 0, 0.5) to the zone-boundary point k = (0, 1, 0). The least direct gap lies at the zone-boundary point k = (0, 1, 0). Here k is in the reciprocal axes of the conventional cell."], "on_the_method": {"known_error": "On compounds with a large volume per atom in our tests, it missed measured formation enthalpies by 0.06 eV per atom and volumes by 1.7% on average. Its competing phases and elements may have used any of our builds. Put on one zero, their energies agreed within 0.13 meV per atom in nine of ten, but about one magnetic run in fifty ended in another state."}}, "run_times": {"relaxation_and_ground_state": ["The learned potential PET-MAD, first guess at the structure, which DFT may not use (12 atoms): 10 s on 4 vCPUs (AMD EPYC).", "Our DFT code, r²SCAN+rVV10 single point, 2 runs (12 atoms): 10 s (3×3×3 k-mesh) and 52 s (30 k-points, spin-polarised) on 4 vCPUs (Intel Xeon).", "Our DFT code, r²SCAN+rVV10 relaxation, 2 runs (12 atoms): 6 s (30 k-points, 6 steps) and 15 s (135 k-points, 3 steps) on 16 vCPUs (Intel Xeon).", "Our DFT code, r²SCAN+rVV10 single point with band energies (12 atoms, 40 k-points, bands at 77 k-points): 19 s on 16 vCPUs (Intel Xeon).", "Our DFT code, r²SCAN+rVV10 single point with band energies (12 atoms, 40 k-points, bands at 20 k-points): 10 s on 4 vCPUs (Intel Xeon).", "Our DFT code, r²SCAN+rVV10+SOC single point with band energies, 2 runs (12 atoms, 3×3×3 k-mesh): 12 s (with a search for the band edges over many further k-points) and 13 s (bands at 11 k-points) on 16 vCPUs.", "Together these used 23 vCPU-minutes."]}}